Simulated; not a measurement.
{"formula": "Hf2NbZn", "space_group": "P4/mmm", "property": "orbital make-up of the electronic states", "method": {"name": "r²SCAN, with Löwdin's projections of the states", "program": "our DFT code", "known_error": "In our tests on 61 crystals, our DFT code and VASP agreed within 0.05 eV on a centre and 1 point on a share nine times in ten, but another choice of orbitals often changes a share by 10 to 60% of itself, and typically moves a centre by 0.1 eV, or by 0.3 for an early metal's d and 0.7 for a metal's p."}, "notes": ["Our DFT code projects the states on free atoms' orbitals, made orthogonal by Löwdin's method, and our own script averages over energy, so counts and shares are approximate.", "A shell's centre is the mean energy of the middle 80% of its filled states, over all its element's atoms, and its marks are the means around their 10% and 90% points. Its count includes its share of the bonds, so a formally empty shell has one too.", "In our tests against measurement (in arXiv:1505.05245 and arXiv:2007.11150), r²SCAN put the d states of Zn and Cd 1.6 to 3.2 eV too high.", "Energies are from the Fermi level, and states are counted down to −17 eV. A shell may have gaps between its marks, so its centre is a mean and needn't be a level. Weight in a distant band can pull a mark far out, and the centre too.", "Densities of states are of both spins, and are converged to about 5%, except beside narrow peaks and in dips. Those at the Fermi level are averaged over about 0.1 eV, so beside a steep edge they take in its tail.", "The rest of the states lies in shells that aren't named, such as most elements' outer s, or in no orbital, as between the atoms. Most metals' empty p shells aren't projected on, so their neighbours' counts and shares take in part of that weight.", "These states are calculated without spin–orbit coupling, which would split Hf 5d."], "structure": {"cell": {"a": 3.403, "c": 6.548}, "sites": [["Hf", "2g", 0, 0, 0.2505], ["Nb", "1c", 0.5, 0.5, 0], ["Zn", "1d", 0.5, 0.5, 0.5]], "relaxed_in": "r²SCAN", "starting_structure": "a calculated one from the Alexandria database"}, "values": {"filled_shells": {"Hf 5d": {"electrons_per_atom": 3.2, "centre_eV": -1.56, "lower_mark_eV": -4.1, "upper_mark_eV": -0.2}, "Nb 4d": {"electrons_per_atom": 4.5, "centre_eV": -1.38, "lower_mark_eV": -3.0, "upper_mark_eV": -0.3}, "Zn 3d": {"electrons_per_atom": 9.9, "centre_eV": -7.18, "lower_mark_eV": -7.3, "upper_mark_eV": -7.0}}, "states_at_the_fermi_level_per_eV_per_atom": 1.06, "mean_states_per_eV_per_atom_in_ranges_from_the_fermi_level": {"−1.5 to 0 eV": 1.16, "−0.3 to 0 eV": 1.32, "0 to 0.3 eV": 0.95, "0 to 1.5 eV": 0.58}, "shares_at_the_fermi_level_percent": {"Hf 5d": 49, "Nb 4d": 31, "Zn 3d": 1, "the rest": 19}, "states_at_the_fermi_level_per_eV_per_atom_of_its_element": {"Hf 5d": 1.04, "Nb 4d": 1.31, "Zn 3d": 0.021}}, "ground_state": {"method": "r²SCAN", "program": "our DFT code", "energy_above_hull_meV_per_atom": 70, "magnetic_order": "none"}, "notes_on_the_results": {"notes": ["Within 1.5 eV of the Fermi level the density of states, per eV and atom and averaged over about 0.1 eV, is highest (1.47) at −0.40 eV. It stays above half of that from −1.43 to +0.47 eV. Within 1.5 eV of the Fermi level it is lowest (0.22) at +1.20 eV."]}, "run_times": {"this_property": ["Our DFT code, r²SCAN single point with density of states (4 atoms, 600 k-points, 3,610-point k-mesh for the density of states): 18 s on 4 vCPUs (AMD EPYC)."]}}